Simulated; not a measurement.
{"series": "Core levels of the products of the adsorption of ammonia and the methylamines on hydroxylated anatase TiO₂(001), with 4.7 terminal OH per nm²", "what_changes": "the number of methyl groups", "about": "These values are gathered from the members' own records, and the series may have further members that aren't given here. A pair of members is compared in the methods that have both. The methods disagree on it if two put it in opposite orders, each by more than any stated margin, and it's otherwise too close to tell if one is within that margin. Signs are counted likewise. A percentage is null where the mean size is within the margin. Agreement between methods doesn't show that they're right.", "quantities": [{"quantity": "N 1s binding energy from the clean face's vacuum level, in eV", "methods_and_checks": ["Plane-wave PAW DFT in VASP 6.6.1, as the difference of total energies with and without a core hole, corrected on a surface for the hole's periodic images. Each functional takes the same structure, which r²SCAN+rVV10 in our DFT code relaxed, mostly from a learned potential's proposal. Each element's binding energies are tied to one measured line, so the functionals' agreement on their size shows little, and it's their changes between members that test them. The runs have a frozen core, and on our test molecules r²SCAN's 2p shifts of Al, Si, P and S were on average 6 to 7% larger than all-electron PySCF's, by up to 0.6 eV, and some metals' were off by as large a share or more. A small shift whose initial- and final-state parts nearly cancel can be off by a larger one. A member with unlike atoms of an element gives the sort that its note names. Unless the quantity names an element, that atom can be of another element from one member to the next, as the one that binds comes first. Outside metals each face has its own zero, its vacuum level, so a change of binding energy between faces includes that of their potentials, and spectra wouldn't show it as it stands. Members can differ in their site and coverage, and their own records have the known errors."], "members": [{"member": "NH3", "note": "1s of N in NH4 (which has no bond to the surface), bonded to 4 H", "r²SCAN": 407.49, "HSE06": 407.56, "PBEsol": 407.33}, {"member": "HNMe2", "note": "1s of N in C2H8N (which has no bond to the surface), bonded to 2 H and 2 C", "r²SCAN": 407.1, "HSE06": 407.21, "PBEsol": 407.1}], "agreement": {"margin": 0.1, "all methods": {"on_each_member's_sign": {"agree": 2, "disagree": 0}, "on_each_pair's_order": {"agree": 1, "disagree": 0}}, "HSE06 against r²SCAN": {"on_each_member's_sign": {"agree": 2, "disagree": 0}, "on_each_pair's_order": {"agree": 1, "disagree": 0}, "mean_difference": 0.09, "mean_absolute_difference_as_percent_of_the_mean_size": 0.0, "mean_absolute_difference_in_changes_between_members_as_percent_of_their_mean_size": 10.3}, "PBEsol against r²SCAN": {"on_each_member's_sign": {"agree": 2, "disagree": 0}, "on_each_pair's_order": {"agree": 1, "disagree": 0}, "mean_difference": -0.08, "mean_absolute_difference_as_percent_of_the_mean_size": 0.0, "mean_absolute_difference_in_changes_between_members_as_percent_of_their_mean_size": 41.0}}}, {"quantity": "shift of the named atom's line from the free molecule's, in eV", "methods_and_checks": ["Plane-wave PAW DFT in VASP 6.6.1, as the difference of total energies with and without a core hole, corrected on a surface for the hole's periodic images. Each functional takes the same structure, which r²SCAN+rVV10 in our DFT code relaxed, mostly from a learned potential's proposal. Each element's binding energies are tied to one measured line, so the functionals' agreement on their size shows little, and it's their changes between members that test them. The runs have a frozen core, and on our test molecules r²SCAN's 2p shifts of Al, Si, P and S were on average 6 to 7% larger than all-electron PySCF's, by up to 0.6 eV, and some metals' were off by as large a share or more. A small shift whose initial- and final-state parts nearly cancel can be off by a larger one. A member with unlike atoms of an element gives the sort that its note names. Unless the quantity names an element, that atom can be of another element from one member to the next, as the one that binds comes first. Outside metals each face has its own zero, its vacuum level, so a change of binding energy between faces includes that of their potentials, and spectra wouldn't show it as it stands. Members can differ in their site and coverage, and their own records have the known errors."], "members": [{"member": "NH3", "note": "1s of N in NH4 (which has no bond to the surface), bonded to 4 H; counted from free NH3's N bonded to 3 H", "r²SCAN": 1.97, "HSE06": 2.04, "PBEsol": 1.81}, {"member": "HNMe2", "note": "1s of N in C2H8N (which has no bond to the surface), bonded to 2 H and 2 C; counted from free HNMe2's N bonded to H and 2 C", "r²SCAN": 2.24, "HSE06": 2.33, "PBEsol": 2.14}], "agreement": {"margin": 0.1, "all methods": {"on_each_member's_sign": {"agree": 2, "disagree": 0}, "on_each_pair's_order": {"agree": 1, "disagree": 0}}, "HSE06 against r²SCAN": {"on_each_member's_sign": {"agree": 2, "disagree": 0}, "on_each_pair's_order": {"agree": 1, "disagree": 0}, "mean_difference": 0.08, "mean_absolute_difference_as_percent_of_the_mean_size": 3.8, "mean_absolute_difference_in_changes_between_members_as_percent_of_their_mean_size": 7.4}, "PBEsol against r²SCAN": {"on_each_member's_sign": {"agree": 2, "disagree": 0}, "on_each_pair's_order": {"agree": 1, "disagree": 0}, "mean_difference": -0.13, "mean_absolute_difference_as_percent_of_the_mean_size": 6.2, "mean_absolute_difference_in_changes_between_members_as_percent_of_their_mean_size": 22.2}}}, {"quantity": "shift from the substrate's own line, of a surface atom that the species has changed, in eV", "methods_and_checks": ["Plane-wave PAW DFT in VASP 6.6.1, as the difference of total energies with and without a core hole, corrected on a surface for the hole's periodic images. Each functional takes the same structure, which r²SCAN+rVV10 in our DFT code relaxed, mostly from a learned potential's proposal. Each element's binding energies are tied to one measured line, so the functionals' agreement on their size shows little, and it's their changes between members that test them. The runs have a frozen core, and on our test molecules r²SCAN's 2p shifts of Al, Si, P and S were on average 6 to 7% larger than all-electron PySCF's, by up to 0.6 eV, and some metals' were off by as large a share or more. A small shift whose initial- and final-state parts nearly cancel can be off by a larger one. A member with unlike atoms of an element gives the sort that its note names. Unless the quantity names an element, that atom can be of another element from one member to the next, as the one that binds comes first. Outside metals each face has its own zero, its vacuum level, so a change of binding energy between faces includes that of their potentials, and spectra wouldn't show it as it stands. Members can differ in their site and coverage, and their own records have the known errors."], "members": [{"member": "NH3", "note": "1s of surface O bonded to Ti", "r²SCAN": -0.34, "HSE06": -0.45, "PBEsol": -0.24}, {"member": "HNMe2", "note": "1s of surface O bonded to Ti", "r²SCAN": -0.34, "HSE06": -0.46, "PBEsol": -0.25}], "agreement": {"margin": 0.1, "all methods": {"on_each_member's_sign": {"agree": 2, "disagree": 0}, "on_each_pair's_order": {"agree": 0, "disagree": 0, "too_close_to_tell": 1}}, "HSE06 against r²SCAN": {"on_each_member's_sign": {"agree": 2, "disagree": 0}, "on_each_pair's_order": {"agree": 0, "disagree": 0, "too_close_to_tell": 1}, "mean_difference": -0.115, "mean_absolute_difference_as_percent_of_the_mean_size": 33.8, "mean_absolute_difference_in_changes_between_members_as_percent_of_their_mean_size": null}, "PBEsol against r²SCAN": {"on_each_member's_sign": {"agree": 2, "disagree": 0}, "on_each_pair's_order": {"agree": 0, "disagree": 0, "too_close_to_tell": 1}, "mean_difference": 0.095, "mean_absolute_difference_as_percent_of_the_mean_size": 27.9, "mean_absolute_difference_in_changes_between_members_as_percent_of_their_mean_size": null}}}]}